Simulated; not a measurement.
{"formula": "Ti6Mn5Rh", "space_group": "Immm", "property": "relaxed structure and formation energy", "method": {"name": "r²SCAN", "program": "dft", "known_error": "On magnetic metals in our tests, it missed measured formation enthalpies by 0.08 eV per atom and volumes by 2% on average. Its competing phases and elements may have used any of our builds. Put on one zero, their energies agreed within 0.13 meV per atom in nine of ten, but about one magnetic run in fifty ended in another state."}, "notes": ["A learned potential took the relaxation's first steps, and DFT finished it. No distortion of lower symmetry was looked for, except any that an order of spins or orbitals brings, so the crystal may be unstable against one.", "The hull is built from a list of measured and predicted phases of these elements, in the same method. Most of those were relaxed by a learned potential and then loosely by DFT, which in a few left the potential's cell as it was.", "In our tests the cohesive energies of 22 transition metals missed by 0.4 eV per atom on average, and a compound carries its elements' errors in proportion.", "The states at the Fermi level are averaged over about 0.1 eV.", "A label such as Ti1 counts that element's sites, in the structure's order.", "The formation energy is relative to ω-Ti (lower in r²SCAN than its usual form), antiferromagnetic δ-Mn (lower in r²SCAN than its usual form) and fcc Rh.", "Our list of phases has no other structure of this formula, so none was compared.", "r²SCAN can give a metal moments that are too large, or that the real one lacks, and can choose the wrong order."], "values": {"formation_energy_eV_per_atom": -0.271, "energy_above_hull_meV_per_atom": 6, "cohesive_energy_eV_per_atom": 4.41, "band_gap_eV": 0.0, "states_at_fermi_level_per_eV_per_atom": 0.65, "unenhanced_sommerfeld_coefficient_mJ_per_K2_per_mol_of_atoms": 1.53, "density_g_per_cm3": 6.7, "volume_Å3_per_atom": 13.73, "magnetic_order": "ferrimagnetic", "kind_of_order_is_decided_in_this_method": true, "net_moment_μB_per_formula_unit": 3.33, "dimensions_of_bonding": 3, "is_polar": false, "nearest_neighbours_Å": {"Ti–Mn": 2.55, "Ti–Rh": 2.64}, "neighbours": {"Ti1": "6 Mn (2 at 2.58, 2 at 2.60 and 2 at 2.65 Å), 2 Rh at 2.64 Å and 6 Ti (1 at 2.96, 4 at 3.04 and 1 at 3.09 Å)", "Ti2": "7 Mn at 2.55 to 2.63 Å, 1 Rh at 2.64 Å and 6 Ti at 2.97 to 3.06 Å", "Mn1": "8 Ti (4 at 2.60 and 4 at 2.62 Å), 4 Mn at 3.00 Å and 2 Rh at 3.02 Å", "Mn2": "8 Ti (2 at 2.58, 2 at 2.60 and 4 at 2.61 Å) and 6 Mn (4 at 3.00 and 2 at 3.02 Å)", "Mn3": "8 Ti (2 at 2.55, 4 at 2.63 and 2 at 2.65 Å), 4 Mn (2 at 3.00 and 2 at 3.02 Å) and 2 Rh at 3.04 Å", "Rh": "8 Ti at 2.64 Å and 6 Mn (2 at 3.02 and 4 at 3.04 Å)"}, "lowest_mixture_of_other_formulas": [{"formula": "TiMn", "space_group": "Pm-3m", "share_of_atoms": 0.667, "formation_energy_eV_per_atom": -0.124, "structure_is_by_analogy": true}, {"formula": "Ti2MnRh", "space_group": "P4/mmm", "share_of_atoms": 0.333, "formation_energy_eV_per_atom": -0.583, "structure_is_from": "OQMD"}], "energy_above_that_mixture_meV_per_atom": 6}, "structure": {"cell": {"a": 4.275, "b": 6.047, "c": 12.751}, "sites": [["Ti", "4g", 0, 0.2449, 0], ["Ti", "8l", 0, 0.2526, 0.3309], ["Mn", "2b", 0, 0.5, 0.5], ["Mn", "4i", 0, 0, 0.1655], ["Mn", "4j", 0.5, 0, 0.331], ["Rh", "2c", 0.5, 0.5, 0]], "relaxed_in": "r²SCAN", "before_relaxation": {"source": "a guess, made by putting other elements into another crystal's structure, and relaxing or resizing it with learned potentials", "space_group": "Immm", "cell": {"a": 4.287, "b": 6.063, "c": 12.837}, "sites": [["Ti", "4g", 0, 0.2425, 0], ["Ti", "8l", 0, 0.2536, 0.3324], ["Mn", "2b", 0, 0.5, 0.5], ["Mn", "4i", 0, 0, 0.1665], ["Mn", "4j", 0.5, 0, 0.3311], ["Rh", "2c", 0.5, 0.5, 0]]}}, "notes_on_the_results": {"notes": ["The relaxed crystal is itself among the listed phases, one built by analogy with a form of Ti₆Mn₅Ir."]}, "run_times": {"relaxation_and_ground_state": ["The learned potential PET-OMat, first guess at the structure, which DFT may not use (12 atoms): 8 s on 4 vCPUs (AMD EPYC).", "r²SCAN single point, 2 runs (12 atoms, spin-polarised): 50 s (64 k-points) and 62 s (200 k-points, light settings) on 4 vCPUs (AMD EPYC).", "r²SCAN relaxation, 3 runs (spin-polarised): from 29 s (12 atoms, 243 k-points, 7 steps) to 43 s (24 atoms, 120 k-points, 7 steps) on 16 vCPUs (AMD EPYC), summing to 1.8 min.", "r²SCAN single point, 42 runs (12 atoms, light settings): from 14 s (192 k-points) to 55 s (192 k-points, spin-polarised) on 4 vCPUs, summing to 28 min.", "r²SCAN single point, 38 runs (spin-polarised): from 14 s (12 atoms, 192 k-points, light settings) to 41 s (24 atoms, 96 k-points, light settings) on 16 vCPUs, summing to 13 min.", "r²SCAN single point with band energies (12 atoms, 540 k-points, bands at 210 k-points, spin-polarised): 34 s on 16 vCPUs (AMD EPYC).", "Together these used 6.1 vCPU-hours."]}}